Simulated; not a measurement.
{"formula": "LaYCrN4", "space_group": "P2_1/m", "property": "band gap", "method": {"name": "HSE06, without phonons or spin–orbit coupling, but for the values that name the coupling", "program": "dft", "known_error": "In our tests on eight compounds of Cr, Fe, Co or Ni without moments, HSE06's gap was always wider than the measured one, by 0.5 to 2.3 eV, about as much as it lay above plain r²SCAN's."}, "notes": ["HSE06's band edges were sought on its k-mesh, at points where the ground state's bands lie at or near their edges, and where its own levels pointed to a narrower gap. So a place that symmetry doesn't fix is usually taken from those bands, and is only rough.", "Coordinates of k are in the reciprocal axes of the conventional cell."], "values": {"band_gap_eV": 2.41, "gap_type": "indirect", "valence_top_at": "zone-boundary point k = (0.5, 0, 0)", "conduction_bottom_at": "near k = (0.11, 0, −0.01)", "least_direct_gap_eV": 2.45, "least_direct_gap_at": "near k = (0.31, 0, 0.01)", "band_gap_with_spin_orbit_eV": 2.41}, "structure": {"cell": {"a": 5.566, "b": 5.528, "c": 6.913, "beta": 108.19}, "sites": [["La", "2e", 0.218, 0.25, 0.4316], ["Y", "2e", 0.2937, 0.25, 0.9618], ["Cr", "2e", 0.7397, 0.25, 0.8119], ["N", "2e", 0.9143, 0.25, 0.0602], ["N", "2e", 0.9383, 0.25, 0.6618], ["N", "4f", 0.4651, 0.5067, 0.2418]], "relaxed_in": "r²SCAN", "starting_structure": "a calculated one from the Alexandria database"}, "ground_state": {"method": "r²SCAN", "program": "dft", "energy_above_hull_meV_per_atom": 44, "band_gap_eV": 1.65, "magnetic_order": "none"}, "notes_on_the_results": {"notes": ["Spin–orbit coupling doesn't change the gap in r²SCAN on this structure, and so is taken not to change HSE06's."]}, "run_times": {"this_property": ["HSE06 single point with band energies (14 atoms, 48 k-points, bands at 4 k-points): 27 s on 16 vCPUs (AMD EPYC).", "r²SCAN+SOC single point with band energies (14 atoms, 48 k-points, with a search for the band edges over many further k-points): 17 s on 16 vCPUs (AMD EPYC).", "Together these used 12 vCPU-minutes.", "Of these, the runs added for a study of the band edges with spin–orbit coupling (methods run: r²SCAN+SOC) used 4.5 vCPU-minutes.", "A calculation may also rest on runs that weren't added for it."]}}